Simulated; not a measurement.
{"title": "The residual resistivity of ZrN (rock salt) with Cl on sites of N, 2.9 for each 100 of all its sites, which is 6% of its N sites", "composition, at.%": {"Zr": 50.0, "N": 47.1, "Cl": 2.9}, "the perfect crystal": "ZrN (rock salt), Fm-3m (225)", "series": ["The residual resistivity of ZrN (rock salt) with Cl on sites of N", "The residual resistivity of ZrN (rock salt) with defects, about 3 for each 100 of all the crystal's sites", "The residual resistivity of nitrides with Cl on sites of N, about 3 for each 100 of all the crystal's sites"], "method": "The Kubo–Greenwood formula, summed by our own script on the levels and velocities of plane-wave PAW DFT in VASP 6.6.1, in r²SCAN, PBEsol and LDA, all on structures that PBEsol relaxed at 520 eV on 2×2×2 k-points. Each method has one self-consistent run on each cell, on 8 other inequivalent k-points, at 400 eV, with a Gaussian smearing of 0.1 eV and the PBE PAW datasets N, Cl and Zr_sv. The runs have no spin, and no moments were tried. A periodic cell conducts perfectly by itself, so each one's conductivity, as a mean over directions, was summed with an added scattering rate η of 0.1 to 0.5 eV (a Lorentzian's half width), and fitted to 1/(ρ + aη) + cη. The result is the cells' mean ρ, and the extrapolation is our own. The atoms are at rest, so it leaves out phonons, as well as grain boundaries, surfaces, spin–orbit coupling and localisation beyond the cell.", "structures found by": "Three supercells of different shapes each had 104 Zr and 104 N sites. In each, 6 random N atoms were replaced by Cl. Each cell was shaken and relaxed on the learned potential PET-MAD, and PBEsol then relaxed its atoms and its cell. The disorder is frozen in, and wasn't annealed. We didn't calculate whether the crystal would hold so much, or would hold it in this form, so a real film may instead have other defects, clusters or a second phase.", "our tests": "We compared about 680 of our results with about 3 defects for each 100 sites, in PBEsol, with the dilute limit by another method and program, which they needn't match exactly. In hosts with ample carriers, about 530 defects with no spin gave a median of 0.99 times that limit, with four fifths between 0.78 and 1.22 times, and all between 0.3 and 2.5. Another 70 weak scatterers, whose limit is under 5 µΩ·cm, gave 0.8 to 2.3 times, and 34 that were run with spin 0.2 to 1.9. In semimetals and other hosts with few carriers, 46 gave 0.1 to 3.3 times. That leaves out the cases that we call unresolved and ten whose guests lay in another place, and no larger amount was compared. The functionals share these errors, so their spread is no bound on them.", "lab check": "This method narrowly passed its lab check on crystals. r²SCAN (or PBEsol, for three with moments) was off by a factor of 1.32 on average, where our limit for passing is 1.35, against the measured residual resistivities of 21 crystals with 2 to 26% of vacancies or solutes. It gave 0.6 to 1.3 times the measured value, but 3.5 times for one nitride whose perfect crystal is unstable. It put in the right order all ten pairs that differ only in amount, and whose measured values differ by over 20%. None had interstitials or exchanged atoms, and none was of NiAl, TiN, Ru, Mo, Rh or Ir.", "results": {"r²SCAN": {"the residual resistivity, in µΩ·cm": 17.6, "the same from each cell alone, µΩ·cm": [19.5, 18.4, 14.7], "the same from η of 0.2 to 0.6 eV, µΩ·cm": 19.4, "the same for the perfect crystal, which should give zero, µΩ·cm": 0.1, "states at the Fermi level, per eV and atom": 0.33, "the perfect crystal's states there": 0.31}, "PBEsol": {"the residual resistivity, in µΩ·cm": 16.7, "the same from each cell alone, µΩ·cm": [18.5, 17.7, 14.0], "the same from η of 0.2 to 0.6 eV, µΩ·cm": 18.5, "the same for the perfect crystal, which should give zero, µΩ·cm": 0.1, "states at the Fermi level, per eV and atom": 0.34, "the perfect crystal's states there": 0.32}, "LDA": {"the residual resistivity, in µΩ·cm": 16.7, "the same from each cell alone, µΩ·cm": [18.4, 17.9, 13.9], "the same from η of 0.2 to 0.6 eV, µΩ·cm": 18.5, "the same for the perfect crystal, which should give zero, µΩ·cm": 0.1, "states at the Fermi level, per eV and atom": 0.34, "the perfect crystal's states there": 0.32}}, "the methods' range, as % of their mean": 5, "the resistivity over the number of defects for each 100 of all the sites, µΩ·cm": {"r²SCAN": 6.1, "PBEsol": 5.8, "LDA": 5.8}, "each element's rough share of the states at the Fermi level within the atoms' spheres, in r²SCAN, %": {"Zr": 83, "N": 16, "Cl": 1}, "the relaxed cells, in PBEsol": {"density, g/cm³": 7.29, "the perfect crystal's density, g/cm³": 7.4, "swelling over the perfect crystal with as many sites, % by volume (unsure by 0.5 points or more)": 2.7, "the largest principal strain of any cell against the perfect crystal, at equal volumes, % (unsure by up to 2 points)": 0.3, "rms move of the atoms from their sites, Å": 0.1, "shortest and typical distance from an atom of the first element to the nearest of the second, Å": {"Cl–Cl": [2.95, 4.95], "Cl–N": [3.08, 3.19], "Cl–Zr": [2.41, 2.51], "N–N": [3.07, 3.19], "N–Zr": [2.08, 2.28], "Zr–Zr": [2.89, 3.1]}}, "the first cell": {"vectors, Å": [[6.886, -9.182, 6.896], [-11.487, -6.895, -0.001], [4.591, -6.891, -11.501]], "atoms, Å": [["N", -2.41, -18.4, -4.6], ["N", -2.3, -9.18, -9.2], ["N", 6.9, -16.08, -2.31], ["N", 9.18, -13.8, -2.38], ["N", -0.01, -18.38, -2.31], ["N", 2.38, -11.48, -6.92], ["N", 4.58, -9.19, -6.92], ["N", -4.59, -13.8, -6.91], ["N", 2.3, -13.67, -4.7], ["N", 4.6, -11.48, -4.6], ["N", -4.67, -16.1, -4.6], ["N", 2.31, -16.08, -2.31], ["N", 4.6, -13.76, -2.32], ["N", 6.87, -11.48, -2.3], ["N", -2.3, -16.09, -2.3], ["N", -4.59, -9.28, -6.81], ["N", 4.61, -16.0, 0.0], ["N", 6.97, -13.78, 0.0], ["N", -2.31, -18.38, 0.01], ["N", 0.02, -9.18, -6.9], ["N", 2.3, -6.89, -6.91], ["N", -6.97, -11.5, -6.9], ["N", -2.3, -13.78, -4.62], ["N", -0.02, -11.42, -4.61], ["N", 2.3, -9.24, -4.62], ["N", 4.58, -6.88, -4.68], ["N", -4.52, -11.49, -4.59], ["N", 0.01, -13.79, -2.3], ["N", 2.3, -11.48, -2.29], ["N", 4.58, -9.18, -2.31], ["N", -4.62, -13.78, -2.3], ["N", -0.01, -16.06, 0.08], ["N", 4.6, -11.55, -0.01], ["N", -4.61, -16.07, 0.0], ["N", -4.59, -6.89, -4.57], ["N", 4.51, -13.78, 2.32], ["N", 6.88, -11.47, 2.31], ["N", -2.31, -16.0, 2.3], ["N", -2.3, -9.18, -4.59], ["N", -0.02, -6.9, -4.6], ["N", -6.89, -9.18, -4.59], ["N", -2.3, -11.48, -2.22], ["N", -0.01, -9.18, -2.3], ["N", 2.28, -6.87, -2.3], ["N", -6.91, -11.49, -2.29], ["N", -2.31, -13.77, -0.01], ["N", -0.01, -11.47, 0.0], ["N", 2.28, -9.11, 0.01], ["N", -4.61, -11.47, 0.0], ["N", 0.01, -13.77, 2.31], ["N", 2.29, -11.47, 2.29], ["N", 4.58, -9.18, 2.3], ["N", -4.63, -13.79, 2.28], ["N", -6.9, -6.88, -2.3], ["N", 2.28, -13.78, 4.67], ["N", 4.6, -11.49, 4.61], ["N", -4.6, -16.1, 4.59], ["N", -4.6, -9.18, -2.29], ["N", -2.31, -6.88, -2.29], ["N", 0.0, -4.59, -2.29], ["N", -9.19, -9.2, -2.3], ["N", -2.31, -9.16, -0.01], ["N", -0.09, -6.9, -0.01], ["N", 2.3, -4.6, 0.08], ["N", -6.89, -9.11, 0.0], ["N", -2.3, -11.48, 2.22], ["N", 0.0, -9.18, 2.29], ["N", 2.29, -6.89, 2.31], ["N", -6.9, -11.5, 2.29], ["N", -2.31, -13.76, 4.61], ["N", -0.01, -11.47, 4.59], ["N", 2.3, -9.19, 4.59], ["N", 4.58, -6.91, 4.66], ["N", 0.0, -18.39, -6.9], ["N", -6.9, -4.6, -0.07], ["N", 6.96, -18.35, -4.6], ["N", 9.18, -16.11, -4.61], ["N", -0.03, -20.79, -4.62], ["N", -4.59, -6.88, 0.0], ["N", -2.3, -4.6, 0.0], ["N", -0.01, -2.3, 0.0], ["N", -9.2, -6.95, 0.0], ["N", -4.6, -9.18, 2.22], ["N", -2.31, -6.88, 2.29], ["N", 0.01, -4.59, 2.3], ["N", -4.6, -16.09, -9.2], ["N", 2.31, -16.07, -6.92], ["N", 4.6, -13.77, -6.91], ["N", 6.87, -11.49, -6.91], ["N", -2.28, -16.17, -6.89], ["N", 4.71, -16.05, -4.62], ["N", 6.89, -13.78, -4.61], ["N", -2.31, -13.77, -9.19], ["N", 0.0, -11.47, -9.22], ["N", 2.31, -9.2, -9.21], ["N", 4.6, -6.92, -9.2], ["N", -4.6, -11.49, -9.22], ["N", 0.0, -13.79, -6.91], ["Cl", 0.04, -16.14, -4.6], ["Cl", -2.28, -11.51, -6.9], ["Cl", 2.29, -13.77, -0.01], ["Cl", 2.3, -4.58, -4.59], ["Cl", 4.57, -6.87, -0.01], ["Cl", 2.24, -18.33, -4.61], ["Zr", 6.87, -13.78, -6.91], ["Zr", 2.27, -20.88, -4.61], ["Zr", 4.79, -18.36, -4.61], ["Zr", 6.9, -16.06, -4.61], ["Zr", 9.16, -13.82, -4.61], ["Zr", -0.03, -13.74, -9.2], ["Zr", 2.31, -11.48, -9.22], ["Zr", 4.61, -9.21, -9.2], ["Zr", -2.31, -18.37, -6.91], ["Zr", 0.03, -16.1, -7.14], ["Zr", 2.31, -13.79, -6.92], ["Zr", 4.58, -11.47, -6.91], ["Zr", -0.27, -18.65, -4.61], ["Zr", 2.56, -15.84, -4.62], ["Zr", 4.62, -13.76, -4.62], ["Zr", 6.88, -11.51, -4.6], ["Zr", 0.01, -20.69, -2.32], ["Zr", 2.29, -18.38, -2.08], ["Zr", 4.59, -16.07, -2.31], ["Zr", 6.88, -13.77, -2.31], ["Zr", -4.59, -13.79, -9.19], ["Zr", -2.32, -11.46, -9.43], ["Zr", 0.0, -9.2, -9.18], ["Zr", 2.31, -6.92, -9.21], ["Zr", -4.62, -16.09, -6.92], ["Zr", -2.28, -14.04, -6.9], ["Zr", 0.24, -11.48, -6.93], ["Zr", 2.3, -9.17, -6.94], ["Zr", 4.57, -6.91, -6.9], ["Zr", -2.52, -16.09, -4.58], ["Zr", -0.03, -13.57, -4.63], ["Zr", 2.31, -11.46, -4.6], ["Zr", 4.61, -9.2, -4.61], ["Zr", -2.31, -18.36, -2.3], ["Zr", 0.03, -16.08, -2.07], ["Zr", 2.29, -13.79, -2.53], ["Zr", 4.57, -11.48, -2.3], ["Zr", -0.04, -18.39, 0.02], ["Zr", 2.3, -16.28, 0.02], ["Zr", 4.8, -13.77, -0.01], ["Zr", 6.91, -11.48, 0.01], ["Zr", -4.8, -11.51, -6.92], ["Zr", -2.26, -8.99, -6.89], ["Zr", 0.03, -6.89, -6.9], ["Zr", 2.3, -4.6, -7.13], ["Zr", -4.58, -13.78, -4.62], ["Zr", -2.33, -11.46, -4.36], ["Zr", -0.03, -9.2, -4.6], ["Zr", 2.27, -7.11, -4.61], ["Zr", -4.64, -16.08, -2.28], ["Zr", -2.29, -13.81, -2.33], ["Zr", 0.03, -11.48, -2.28], ["Zr", 2.29, -9.16, -2.29], ["Zr", 4.56, -6.88, -2.54], ["Zr", -2.32, -16.09, -0.01], ["Zr", -0.23, -13.75, 0.0], ["Zr", 2.28, -11.26, 0.0], ["Zr", 4.6, -9.39, 0.0], ["Zr", -2.31, -18.14, 2.31], ["Zr", 0.01, -16.06, 2.3], ["Zr", 2.3, -13.78, 2.52], ["Zr", 4.57, -11.47, 2.3], ["Zr", -6.68, -11.47, -4.58], ["Zr", -4.58, -9.18, -4.58], ["Zr", -2.31, -6.89, -4.58], ["Zr", -0.22, -4.59, -4.58], ["Zr", -4.62, -11.49, -2.27], ["Zr", -2.3, -9.17, -2.3], ["Zr", 0.0, -6.87, -2.32], ["Zr", 2.3, -4.6, -2.06], ["Zr", -4.39, -13.77, 0.0], ["Zr", -2.32, -11.44, 0.0], ["Zr", -0.03, -9.19, 0.0], ["Zr", 2.06, -6.91, 0.01], ["Zr", -4.64, -16.06, 2.29], ["Zr", -2.31, -13.8, 2.32], ["Zr", 0.02, -11.48, 2.29], ["Zr", 2.3, -9.16, 2.31], ["Zr", 4.57, -6.9, 2.52], ["Zr", -2.31, -16.09, 4.6], ["Zr", -0.04, -13.75, 4.62], ["Zr", 2.29, -11.47, 4.59], ["Zr", 4.6, -9.22, 4.6], ["Zr", -6.91, -9.19, -2.31], ["Zr", -4.61, -6.89, -2.29], ["Zr", -2.29, -4.59, -2.28], ["Zr", 0.02, -2.32, -2.31], ["Zr", -6.88, -11.25, 0.0], ["Zr", -4.58, -9.17, 0.0], ["Zr", -2.3, -6.89, 0.0], ["Zr", -0.03, -4.59, 0.01], ["Zr", -4.63, -11.51, 2.28], ["Zr", -2.29, -9.16, 2.28], ["Zr", 0.0, -6.87, 2.31], ["Zr", 2.31, -4.61, 2.3], ["Zr", -4.59, -13.79, 4.59], ["Zr", -2.3, -11.46, 4.36], ["Zr", 0.0, -9.2, 4.57], ["Zr", -9.21, -9.17, 0.0], ["Zr", -6.88, -6.91, -0.01], ["Zr", -4.58, -4.6, -0.01], ["Zr", -2.3, -2.3, 0.0], ["Zr", -0.02, -0.02, 0.0], ["Zr", -6.91, -9.19, 2.3]]}, "run_times": ["relaxations with the learned potential PET-MAD, and not DFT, 4 runs (208 atoms): 28 to 35 s each on 4 vCPUs (AMD EPYC).", "PBEsol relaxation, in VASP, 4 runs (208 atoms): 1,912 to 5,478 s each on 32 vCPUs (AMD EPYC).", "r²SCAN single point with optical matrix elements, in VASP, 6 runs (208 atoms): 1,809 to 3,664 s each on 32 vCPUs (AMD EPYC, Intel Xeon).", "PBEsol single point with optical matrix elements, in VASP, 6 runs (208 atoms): 1,686 to 3,239 s each on 32 vCPUs (AMD EPYC, Intel Xeon).", "LDA single point with optical matrix elements, in VASP, 6 runs (208 atoms): 1,789 to 2,506 s each on 32 vCPUs (AMD EPYC, Intel Xeon)."]}